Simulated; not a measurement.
{"formula": "HfIrCuSn", "space_group": "F-43m", "property": "spin–orbit splittings at the band edges", "method": {"name": "r²SCAN with spin–orbit coupling", "program": "dft", "known_error": "In our tests on 11 semiconductors with no atom heavier than tellurium, r²SCAN's split-off energies were typically 5% under the measured ones (in Carrier and Wei, arXiv:cond-mat/0403409), while its gaps are usually too narrow, and its spin splittings have had only one test against measurement (Sakano et al., arXiv:1205.3005)."}, "notes": ["The bands, and so the gap, were made self-consistent with spin–orbit coupling, with no atom moved.", "Coordinates of k are in the reciprocal axes of the conventional cell.", "The remaining notes are on the crystal's structure and ground state.", "In an intermetallic compound, boride, carbide or silicide of a transition metal, the gap in r²SCAN can be too wide as well as too narrow."], "values": {"r²SCAN_gap_without_the_coupling_eV": 0.23, "r²SCAN_gap_with_the_coupling_eV": 0.28, "valence_top_at": "near k = (0.38, 0.38, 0)", "conduction_bottom_at": "X", "valence_spin_splitting_meV": 52, "conduction_spin_splitting_meV": 0, "conduction_spin_splitting_coefficient_α_eV_Å": "under 0.05"}, "structure": {"cell": {"a": 6.436}, "sites": [["Hf", "4a", 0, 0, 0], ["Ir", "4c", 0.25, 0.25, 0.25], ["Cu", "4d", 0.75, 0.75, 0.75], ["Sn", "4b", 0.5, 0.5, 0.5]], "relaxed_in": "r²SCAN", "starting_structure": "a calculated one from the Open Quantum Materials Database"}, "ground_state": {"method": "r²SCAN", "program": "dft", "energy_above_hull_meV_per_atom": 103, "magnetic_order": "none"}, "notes_on_the_results": {"notes": ["Without the coupling, neither edge is a threefold level that lies clear of the other bands, so no split-off energy is given.", "Spins at the valence edge: the band's two branches lie 52 meV apart. The edge is a valley away from the k-points at which time reversal makes them meet, so it has no linear coefficient. Of such points the band comes nearest to the edge at L, 130 meV lower, near which its branches part by 2αk, with α of 0.25 eV Å along [1 1 1] and next to nothing across it.", "Spins at the conduction edge: the band's two branches lie within 1 meV of each other. Near X they have no splitting that is linear in k, or one with a coefficient under 0.05 eV Å. The fit gives about 0.048, which is too small to be resolved here."]}, "run_times": {"this_property": ["r²SCAN+SOC single point with band energies (4 atoms, 6×6×6 k-mesh, with a search for the band edges over many further k-points): 15 s on 4 vCPUs (AMD EPYC)."]}}